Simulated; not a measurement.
{"formula": "Pd13In3", "space_group": "Amm2", "property": "Bader charges", "method": {"name": "r²SCAN, with Bader's analysis of the density", "program": "our DFT code", "known_error": "In our tests on over 100 crystals, our DFT code's and VASP's mean charges of an element differed by 0.01 e in the median, and by about 0.3 e at most, in perchlorates, where our DFT code's match a calculation with all the electrons."}, "notes": ["Sites are numbered by element in the order of the structure's list, and are given only where an element's atoms differ by 0.05 e or more.", "A Bader charge is not an oxidation state: in a salt it's usually smaller, and in an alloy it also counts how the atoms share the space.", "Our own script averages the atoms' charges, and gives any maximum of the density on a bond between two like atoms of a non-metal or metalloid to those atoms.", "Electrons between the atoms, as in an electride, count as an atom's unless the density has a maximum there."], "structure": {"cell": {"a": 8.144, "b": 7.598, "c": 8.142}, "sites": [["Pd", "2a", 0, 0, 0], ["Pd", "2a", 0, 0, 0.4926], ["Pd", "2b", 0.5, 0, 0.0019], ["Pd", "4c", 0.25, 0, 0.2373], ["Pd", "4d", 0, 0.2463, 0.2454], ["Pd", "4e", 0.5, 0.2291, 0.7339], ["Pd", "8f", 0.2507, 0.2429, 0.4957], ["In", "2b", 0.5, 0, 0.4596], ["In", "4c", 0.2378, 0, 0.757]], "relaxed_in": "r²SCAN", "starting_structure": "a calculated one from the Alexandria database"}, "values": {"mean_charges_e": {"Pd": -0.19, "In": 0.84}, "charges_of_unlike_sites_e": {"Pd1": -0.17, "Pd2": -0.13, "Pd3": -0.13, "Pd4": -0.11, "Pd5": -0.17, "Pd6": -0.29, "Pd7": -0.23}, "mean_basin_volumes_Å3": {"Pd": 16.0, "In": 14.5}}, "ground_state": {"method": "r²SCAN", "program": "our DFT code", "energy_above_hull_meV_per_atom": 35, "magnetic_order": "none"}, "run_times": {"this_property": ["Our DFT code, r²SCAN single point with Bader charges (16 atoms, 392 k-points): 45 s on 16 vCPUs (Intel Xeon)."]}}